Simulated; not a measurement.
{"formula": "Ba3As4", "space_group": "Fdd2", "property": "piezoelectric response", "method": {"name": "r²SCAN+rVV10, from the Berry phases and stresses of strained cells, the Born charges and the vibrations at Γ, at 0 K, with the response to a field in r²SCAN", "program": "dft", "known_error": "In our tests of r²SCAN on three crystals like wurtzite, d₃₃ was 2 to 20% from the measured one, and a soft crystal's coefficients, or those whose electrons' and atoms' parts largely cancel, can be much further off."}, "notes": ["The coefficients are the independent ones of one domain, in Voigt's notation, with x along a and y in the plane of a and b. e is for a held strain, and d for a free crystal. Both change sign in the inverted crystal."], "caution": "The crystal's structure or ground state is in some doubt; see the notes after the results.", "values": {"largest_longitudinal_e_C_per_m2": 0.13, "largest_longitudinal_d_pC_per_N": 2.5, "largest_shear_d_pC_per_N": 4.6, "size_of_hydrostatic_d_pC_per_N": 2.2, "largest_longitudinal_g_mV_m_per_N": 17.9, "largest_thickness_coupling_k2_percent": 0.2, "largest_shear_thickness_coupling_k2_percent": 0.2, "largest_clamped_film_e31f_C_per_m2": 0.06, "largest_harvesting_figure_GPa": 0.02, "e_C_per_m2": {"e15": -0.08, "e24": 0.01, "e31": -0.07, "e32": -0.05, "e33": -0.13}, "d_pC_per_N": {"d15": -4.6, "d24": 0.5, "d31": -0.7, "d32": 0.2, "d33": -1.7}, "elastic_constants_GPa": {"C11": 60.1, "C12": 26.3, "C13": 20.8, "C22": 59.1, "C23": 25.6, "C33": 70.7, "C44": 19.4, "C55": 16.5, "C66": 24.4}}, "structure": {"cell": {"a": 15.421, "b": 18.823, "c": 6.309}, "sites": [["Ba", "8a", 0, 0, 0], ["Ba", "16b", -0.001, 0.1675, 0.4907], ["As", "16b", 0.083, 0.0002, 0.4967], ["As", "16b", 0.0901, 0.3288, 0.498]], "relaxed_in": "r²SCAN+rVV10", "starting_structure": "a calculated one, made by putting other elements into a structure from the Materials Project or the Crystallography Open Database and relaxing it with the learned potential PET-OMat"}, "ground_state": {"method": "r²SCAN+rVV10", "program": "dft", "energy_above_hull_meV_per_atom": 0, "magnetic_order": "none"}, "notes_on_the_results": {"notes": ["The longitudinal e is largest in size along (x, y, z) = (0.43, 0.00, 0.90), at −0.13 C/m². Of that, +0.07 comes from the electrons with the atoms held, and −0.20 from the atoms' shifts, to which the vibration at 85 cm⁻¹ (74% Ba and 26% As, by kinetic energy) gives −0.14.", "A plate's most nearly longitudinal thickness vibration has a coupling k² of up to 0.2%, with the plate's normal along (x, y, z) = (0.48, 0.00, 0.88). Along it, the static permittivity with the cell held is 14.5, and the stiffness against stretching is 64 GPa. A shear thickness vibration's k² is up to 0.2%, with the normal along a. Its motion is along (x, y, z) = (0.00, 0.00, 1.00), with an e of 0.08 C/m² in size and a stiffness at zero field of 16.5 GPa. The static permittivity along that normal is 18.3.", "In a film that its substrate holds in the plane, the transverse coefficient e₃₁,f, which is the charge on its faces for a stretch in the plane, is up to 0.06 C/m² in size, with the film's normal along (x, y, z) = (0.31, 0.82, 0.47). With that normal, e₃₁,f is −0.06 C/m² for a stretch along (x, y, z) = (0.42, −0.57, 0.71), against −0.01 for one across that. Of the −0.06, −0.08 comes from the electrons with the atoms held, and +0.02 from the atoms' shifts. The harvesting figure e₃₁,f²/ε is under 0.1 GPa.", "In size, the largest longitudinal d is 2.5 pC/N, along (x, y, z) = (0.71, 0.00, 0.70). The largest voltage coefficient g of a plate with electrodes on its faces, which is d over the free crystal's permittivity, both along its normal, is 17.9 mV m/N, along (x, y, z) = (0.63, 0.00, 0.78). The largest shear coefficient of any cut is 4.6 pC/N in size, with the field along a, and the shear in a plane that contains the field. The hydrostatic coefficient, which is the polarisation that an equal pressure on all sides gives, is 2.2 pC/N in size. For a field along the polar axis, in whichever sense gives the larger result, the least of the three principal strain coefficients is −0.2 pC/N. That is no further from zero than its error of 0.8 pC/N, so its sign isn't settled.", "The remaining notes are on the crystal's structure and ground state.", "At its size, the gap in r²SCAN+rVV10 is typically 20 to 40% too narrow, by our tests, and can be under half the real one."]}, "run_times": {"this_property": ["r²SCAN+rVV10 finite-difference Γ-point phonons with their ground state (14 atoms, 81 k-points): 1.8 min on 16 vCPUs (AMD EPYC).", "r²SCAN DFPT permittivity and Born charges with their ground state (14 atoms, 81 k-points, further k-points of its own for the field's response): 2.3 min on 16 vCPUs (Intel Xeon).", "r²SCAN+rVV10 single point with Berry-phase polarisation, 7 runs (14 atoms, 7×7×7 k-mesh): 15 to 33 s each on 16 vCPUs (AMD EPYC), summing to 2.9 min.", "Together these used 1.8 vCPU-hours."]}}